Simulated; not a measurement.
{"formula": "RbGd3F10", "space_group": "P6_3mc", "property": "lattice thermal conductivity", "of": {"temperature_K": 300}, "method": {"name": "the phonons' Boltzmann equation with three-phonon, four-phonon and isotope scattering but none by spins, and wave-like tunnelling between branches, on forces from r²SCAN", "program": "The DFT code, phono3py 4.13 and FourPhonon 1.3, with our own scripts for the force constants", "known_error": "In our test of r²SCAN near 300 K on 44 crystals that are bonded in three dimensions, it lay typically 13% above single crystals' measured values and 50% above polycrystals', and one in ten was off by a factor of 2. None of those was a metal or a magnet, or held hydrogen."}, "notes": ["The conductivity is a mean over directions, for the perfect lattice as it is at 0 K, whether or not that survives to this temperature.", "The force constants were fitted to the forces in 26 randomly displaced supercells, with Born charges found by perturbation theory with PBEsol, on the crystal as relaxed in that.", "The strongest bonds set the cubic forces' share, which says little of a loosely held atom.", "The carriers' medians are weighted by the heat that each mode carries, and that of the free path needn't be the product of the other two. These medians follow whichever modes still carry the heat, so more scattering can raise them.", "Branches are counted from the lowest at each wavevector.", "The phonons' mesh has 75 wavevectors, and a listed mode's share of the heat is that of all its equivalent wavevectors together. The modes nearest Γ also stand for the longer waves that the mesh misses, so their shares, and those of the lowest frequencies, depend on the mesh.", "Tunnelling between branches is in the conductivity, and is left out of the shares of the heat and of the medians.", "An element's sites are numbered in the order in which the structure lists them.", "The heat capacity and the diffusivity too are the vibrations' alone.", "Wavevectors q are in the reciprocal axes of the conventional cell.", "The remaining notes are on the crystal's structure and ground state.", "The gap of a halide in r²SCAN is typically 25 to 35% too narrow, by our tests.", "r²SCAN can choose the wrong magnetic order, or give one to a crystal that really has none."], "caution": "The crystal's structure or ground state is in some doubt; see the notes after the results.", "structure": {"cell": {"a": 8.334, "c": 13.619}, "sites": [["Rb", "2a", 0, 0, 0], ["Rb", "2b", "1/3", "2/3", 0.2528], ["Gd", "6c", 0.1741, 0.8259, 0.7466], ["Gd", "6c", 0.4939, 0.5061, 0.507], ["F", "2b", "1/3", "2/3", 0.4617], ["F", "2b", "1/3", "2/3", 0.7956], ["F", "6c", 0.1103, 0.8897, 0.2133], ["F", "6c", 0.1842, 0.8158, 0.5709], ["F", "6c", 0.222, 0.778, 0.0442], ["F", "6c", 0.4807, 0.5193, 0.682], ["F", "12d", 0.0028, 0.3373, 0.8767]], "relaxed_in": "r²SCAN", "starting_structure": "a measured one from the Crystallography Open Database"}, "values": {"conductivity_W_per_m_K": 1.6, "conductivity_by_axis_W_per_m_K": {"a": 1.6, "b": 1.6, "c": 1.6}, "isotopically_pure_conductivity_W_per_m_K": 1.6, "conductivity_in_100_nm_grains_W_per_m_K": 1.3, "conductivity_by_axis_within_one_100_nm_grain_W_per_m_K": {"a": 1.3, "b": 1.3, "c": 1.2}, "frequency_below_which_heat_is_carried_in_100_nm_grains_cm-1": {"50%": 41, "90%": 102}, "percent_of_heat_by_the_lowest_three_branches_in_100_nm_grains": 65, "lattice_thermal_diffusivity_mm2_per_s": 0.64, "isochoric_heat_capacity_MJ_per_m3_K": 2.51, "heat_carriers": {"median_free_path_nm": 37, "median_speed_km_per_s": 2.2, "median_lifetime_ps": 13, "percent_of_heat_capacity_that_carries_half_the_heat": 0.32}, "frequency_below_which_heat_is_carried_cm-1": {"50%": 40, "90%": 84}, "percent_of_heat_by_frequency_cm-1": {"0 to 20": 7, "20 to 40": 46, "40 to 60": 33, "60 to 80": 4, "80 to 100": 3, "100 to 120": 1, "120 to 140": 1, "140 to 160": 1, "160 to 180": 1, "over 180": 4}, "percent_of_heat_by_branch": {"1": 27, "2": 29, "3": 16, "4": 2, "5": 5, "6": 1, "7 to 168": 20}, "modes_that_carry_the_most_heat": [{"branch": 3, "at": "q = (1/5, 0, 0)", "equivalent_wavevectors": 6, "frequency_cm-1": 43, "speed_km_per_s": 4.1, "lifetime_ps": 13, "percent_of_heat": 14.1}, {"branch": 2, "at": "q = (1/5, 0, 1/3)", "equivalent_wavevectors": 12, "frequency_cm-1": 32, "speed_km_per_s": 2.5, "lifetime_ps": 16, "percent_of_heat": 11.0}, {"branch": 1, "at": "q = (1/5, 0, 1/3)", "equivalent_wavevectors": 12, "frequency_cm-1": 30, "speed_km_per_s": 2.2, "lifetime_ps": 17, "percent_of_heat": 9.1}, {"branch": 1, "at": "q = (1/5, 0, 0)", "equivalent_wavevectors": 6, "frequency_cm-1": 22, "speed_km_per_s": 2.2, "lifetime_ps": 24, "percent_of_heat": 8.1}, {"branch": 2, "at": "q = (1/5, 0, 0)", "equivalent_wavevectors": 6, "frequency_cm-1": 23, "speed_km_per_s": 2.3, "lifetime_ps": 19, "percent_of_heat": 6.5}, {"branch": 5, "at": "q = (0, 0, 1/3)", "equivalent_wavevectors": 2, "frequency_cm-1": 38, "speed_km_per_s": 4.4, "lifetime_ps": 11, "percent_of_heat": 4.6}, {"branch": 9, "at": "q = (1/5, 0, 1/3)", "equivalent_wavevectors": 12, "frequency_cm-1": 55, "speed_km_per_s": 2.6, "lifetime_ps": 4.8, "percent_of_heat": 3.5}, {"branch": 2, "at": "q = (0, 0, 1/3)", "equivalent_wavevectors": 2, "frequency_cm-1": 19, "speed_km_per_s": 2.2, "lifetime_ps": 32, "percent_of_heat": 3.5}], "heat_capacity_weighted_anharmonic_linewidth_percent_of_frequency": 3.7, "cubic_forces_at_classical_thermal_displacements_percent_of_harmonic": 18, "four_phonon_percent_of_heat_carrying_phonons_scattering": 14, "tunnelling_percent_of_conductivity": 29}, "ground_state": {"method": "r²SCAN", "program": "dft", "energy_above_hull_meV_per_atom": 0, "magnetic_order": "antiferromagnetic", "kind_of_order_is_decided_in_this_method": false}, "notes_on_the_results": {"notes": ["The forces are those of the antiferromagnetic state that was calculated, at 0 K. Its spins then have less symmetry than the crystal, so the fit averages the force constants over their domains, and misses the harmonic forces by 0.1%. Heat that the spins carry is left out, and so is their scattering of phonons. That scattering would lower the lattice's part, above all where the spins are disordered. In our test at 300 K, MnF₂, MnO and MnTe, and NiO and Fe₂O₃ with a U, came out at 0.7 to 1.4 times their measured conductivities, but Cr₂O₃ at 3.4 times.", "The conductivity would be 13% higher without four-phonon scattering, and unchanged in the relaxation-time approximation.", "Our own correction for the longest sound waves, which phono3py's mesh samples poorly, gives 18% of the conductivity.", "The grains' walls are taken to scatter every phonon. The conductivity in grains includes 0.46 W/(m K) of tunnelling, which was calculated again with the walls' scattering added to the modes' widths. The values by axis within one grain include tunnelling.", "Tunnelling isn't calculated again for the mean values without four-phonon scattering and with one isotope of each element, but is held at 0.46 W/(m K).", "By the fitted force constants, the lowest optical mode at Γ is 40 cm⁻¹, moving the atoms mostly perpendicular to c, with 53% of its kinetic energy on F (48% on F7) and 47% on Gd (33% on Gd2 and 14% on Gd1); and the lowest mode of the waves that double the cell, at A, is 28 cm⁻¹, moving the atoms mostly perpendicular to c, with 62% of its kinetic energy on Gd (35% on Gd2 and 27% on Gd1), 24% on F and 14% on Rb. Under 40 cm⁻¹ the fit can be off by tens of cm⁻¹, and can hide a weak instability. A mode can be low because its atoms are heavy, so these shares needn't show which atom is held most loosely.", "A separate calculation of its harmonic spectrum, by frozen waves, found no imaginary mode at its own wavevectors.", "The remaining notes are on the crystal's structure and ground state.", "The magnetic order is undecided, since the lowest states are too close to rank with confidence."]}, "run_times": {"this_property": ["Drawing of randomly displaced supercells: 7 s on 4 vCPUs (Intel Xeon).", "r²SCAN single point, 30 runs (spin-polarised): from 49 s (224 atoms, 1 k-point) to 6.7 min (280 atoms, 4 k-points) on 16 vCPUs, summing to 58 min.", "PBEsol single point, 2 runs (56 atoms, spin-polarised): 29 s (18 k-points) and 99 s (75 k-points) on 16 vCPUs (AMD EPYC).", "PBEsol relaxation (56 atoms, 18 k-points, spin-polarised, 5 steps): 43 s on 16 vCPUs (AMD EPYC).", "PBEsol single point with band energies, 2 runs (56 atoms, 75 k-points, spin-polarised): 2.1 min (bands at 30 k-points) and 4.1 min (bands at 72 k-points) on 16 vCPUs (AMD EPYC).", "PBEsol DFPT permittivity and Born charges with their ground state (56 atoms, 18 k-points, further k-points of its own for the field's response, spin-polarised): 4.1 min on 16 vCPUs (AMD EPYC).", "phono3py and FourPhonon, phonon Boltzmann transport with three-phonon scattering and randomly sampled four-phonon processes, after a fit of force constants to given forces (56 atoms, 75 three-phonon q-points): 5.9 min on 16 vCPUs (AMD EPYC).", "Together these used 20 vCPU-hours."]}}